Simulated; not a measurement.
{"formula": "LiRh", "space_group": "P-6m2", "property": "optical response and colour of a metal", "method": {"name": "r²SCAN", "program": "dft", "known_error": "In our tests on 21 metals, its reflectance near 633 nm missed the measured one by 4 percentage points in the median, but by 19 to 28 in copper, TiN and AuAl₂, and in an earlier test by 38 in VN."}, "notes": ["The spectrum is that of independent particles, without local fields or spin–orbit coupling. The free electrons' damping isn't calculated, but taken as 0.1 eV. The transitions between bands are smeared by 0.1 eV, and their lifetimes, which would smooth peaks and dips, are left out.", "These are the figures of the magnetic order that is given, and can change much with that order. The plasma energy and colour can be far off if the moments are false.", "The lowest plasmon is taken as the first energy at which ε₁ rises through zero with an ε₂ under 2, or under 5 if that zero is sharp. The strongest peak of energy loss can lie far higher. Over 8 eV ε₁ often grazes zero, so the plasmon can be many eV wide, and another zero could have counted. Its energy hasn't been tested against measurement."], "caution": "The crystal's structure or ground state is in some doubt; see the notes after the results.", "structure": {"cell": {"a": 2.646, "c": 4.328}, "sites": [["Li", "1a", 0, 0, 0], ["Rh", "1d", "1/3", "2/3", 0.5]], "relaxed_in": "r²SCAN", "starting_structure": "a calculated one from the Materials Project"}, "values": {"unscreened_plasma_energy_of_free_electrons_eV": 6.97, "least_unscreened_plasma_energy_over_polarisations_eV": 0.52, "polarisation_of_plasmon_and_onset": "across c", "lowest_plasmon_eV": 8.37, "interband_onset_eV": null, "reflectance_percent": {"450 nm": 68, "550 nm": 64, "633 nm": 65, "650 nm": 65}, "permittivity_at_633_nm": {"ε1": -7.1, "ε2": 12}, "dip_in_reflectance": {"wavelength_nm": 580, "reflectance_percent": 63}, "interband_ε2": {"0.5 eV": 14, "0.75 eV": 12, "1 eV": 16, "1.25 eV": 19, "1.5 eV": 16, "2 eV": 11, "3 eV": 19, "5 eV": 4.6}, "plasmonic_quality_−ε1/ε2_at_633_nm": 0.59, "colour_CIELAB": {"L*": 84, "a*": 1, "b*": -3, "C*": 3}, "sunlight_absorbed_by_an_opaque_piece_percent": 33, "daylight_through_a_10_nm_film_percent": 22, "width_of_hyperbolic_range_eV": 2.56, "absorption_of_a_small_sphere_in_water_um2_per_um3": {"400 to 700 nm": 9.7, "700 to 1350 nm": 1.9}, "mean_interband_ε2_from_800_to_2500_nm": 16}, "ground_state": {"method": "r²SCAN", "program": "dft", "energy_above_hull_meV_per_atom": 0, "magnetic_order": "antiferromagnetic", "kind_of_order_is_decided_in_this_method": false}, "notes_on_the_results": {"notes": ["A reflectance is a flat surface's at normal incidence, and the colour is that of its mirror reflection in daylight. They and ε are means over polarisations. The film is free-standing, and the sunlight is AM1.5G. The sphere is far smaller than the wavelength, and a value for a range is a mean over photon energy. The dip is the lowest clear local minimum from 390 to 750 nm, and its place is only rough.", "The crystal is so anisotropic that the film is calculated from the whole tensor of ε, and not from its mean. The film's value is the daylight that passes through flat grains which are much wider than the wavelength, averaged over all their orientations, for unpolarised light that falls face on. A single crystal 10 nm thick would pass 15 to 29%, depending on its orientation. A film whose grains are far smaller than its thickness would pass 24%, by Bruggeman's effective medium. We haven't tested either model of the grains against a measured film, and grains of a size between them can give a value outside both.", "The free electrons' plasma energy is 6.97 eV (8.5 across c and 0.5 along c). The plasmon is given for light polarised across c, where the crystal conducts best. With the transitions between bands, the lowest plasmon lies at 8.37 eV, where that polarisation's ε₁ rises through zero and ε₂, with the free electrons' part, is 0.98.", "Up to 8 eV, the mean ε₂ of the transitions between bands has local peaks of 19 at 1.2 eV and 19 at 3.0 eV. For light polarised across c, the ε₂ of the transitions between bands is already over 1 at 0.3 eV, the lowest energy that is looked at, so no onset is given. A clear window, in which it stays under 1 just above the plasmon, is looked for only where the plasmon lies under 5 eV.", "At 633 nm, by axis, ε is −20 + 16i across c and 18 + 4.2i along c. Depending on the polarisation, it reflects 77% across c and 39% along c, a contrast of 38 points.", "The absorption of a small sphere of it in water has no strong, clear peak between 0.5 and 5 eV, but rises to 118 μm² per μm³ by 5 eV. The sphere's plasmon needs ε₁ near −3.5 and a small ε₂.", "From 0.3 eV, the lowest energy that is looked at, to 2.86 eV the crystal is hyperbolic: ε₁ is negative for one polarisation and positive for another, and in both larger in size than ε₂. The loss matters least at 0.62 eV, where ε is −177 + 47i across c and 14 + 2.6i along c. Its upper end is set by the positive ε₁, and just beyond it ε is 35 + 37i along c.", "The remaining notes are on the crystal's structure and ground state.", "The magnetic order is undecided, since the lowest states are too close to rank with confidence. DFT often gives a metal weak moments that the real one lacks, so this one's may not be real.", "The ground state leaves out spin–orbit coupling, which is strong on Rh, and can change or remove the moments, and with them the order and any gap."]}, "run_times": {"this_property": ["r²SCAN single point with independent-particle optics (4 atoms, 5,000 k-points, 28 empty bands, spin-polarised): 18 min on 4 vCPUs (AMD EPYC)."]}}